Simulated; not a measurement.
{"formula": "MgHfPdIn", "space_group": "F-43m", "property": "orbital make-up of the electronic states", "method": {"name": "r²SCAN, with Löwdin's projections of the states", "program": "our DFT code", "known_error": "In our tests on 61 crystals, our DFT code and VASP agreed within 0.05 eV on a centre and 1 point on a share nine times in ten, but another choice of orbitals often changes a share by 10 to 60% of itself, and typically moves a centre by 0.1 eV, or by 0.3 for an early metal's d and 0.7 for a metal's p."}, "notes": ["Our DFT code projects the states on free atoms' orbitals, made orthogonal by Löwdin's method, and our own script averages over energy, so counts and shares are approximate.", "A shell's centre is the mean energy of the middle 80% of its filled states, over all its element's atoms, and its marks are the means around their 10% and 90% points. Its count includes its share of the bonds, so a formally empty shell has one too.", "Energies are from the Fermi level, and states are counted down to −12 eV, or −17 for Hf 5d, In 5s and In 5p. A shell may have gaps between its marks, so its centre is a mean and needn't be a level. Weight in a distant band can pull a mark far out, and the centre too.", "Densities of states are of both spins, and are converged to about 5%, except beside narrow peaks and in dips. Those at the Fermi level are averaged over about 0.1 eV, so beside a steep edge they take in its tail.", "The rest of the states lies in shells that aren't named, such as most elements' outer s, or in no orbital, as between the atoms. Most metals' empty p shells aren't projected on, so their neighbours' counts and shares take in part of that weight.", "These states are calculated without spin–orbit coupling, which would split Hf 5d and In 5p."], "values": {"filled_shells": {"Hf 5d": {"electrons_per_atom": 3.2, "centre_eV": -2.43, "lower_mark_eV": -5.5, "upper_mark_eV": -0.6}, "Pd 4d": {"electrons_per_atom": 9.3, "centre_eV": -3.54, "lower_mark_eV": -4.5, "upper_mark_eV": -2.2}, "In 5s": {"electrons_per_atom": 1.3, "centre_eV": -6.49, "lower_mark_eV": -8.3, "upper_mark_eV": -2.2}, "In 5p": {"electrons_per_atom": 2.9, "centre_eV": -3.1, "lower_mark_eV": -5.5, "upper_mark_eV": -0.9}}, "states_at_the_fermi_level_per_eV_per_atom": 0.38, "mean_states_per_eV_per_atom_in_ranges_from_the_fermi_level": {"−1.5 to 0 eV": 0.44, "−0.3 to 0 eV": 0.3, "0 to 0.3 eV": 0.48, "0 to 1.5 eV": 0.74}, "shares_at_the_fermi_level_percent": {"Hf 5d": 46, "In 5p": 20, "Pd 4d": 15, "In 5s": 2, "the rest": 17}, "states_at_the_fermi_level_per_eV_per_atom_of_its_element": {"Hf 5d": 0.7, "Pd 4d": 0.23, "In 5s": 0.028, "In 5p": 0.3}}, "structure": {"cell": {"a": 6.724}, "sites": [["Mg", "4a", 0, 0, 0], ["Hf", "4b", 0.5, 0.5, 0.5], ["Pd", "4c", 0.25, 0.25, 0.25], ["In", "4d", 0.75, 0.75, 0.75]], "relaxed_in": "r²SCAN", "starting_structure": "a calculated one from the Alexandria database"}, "ground_state": {"method": "r²SCAN", "program": "our DFT code", "energy_above_hull_meV_per_atom": 102, "magnetic_order": "none"}, "notes_on_the_results": {"notes": ["Within 1.5 eV of the Fermi level the density of states, per eV and atom and averaged over about 0.1 eV, is highest (2.16) at +1.25 eV. It stays above half of that from +1.07 to +1.43 eV. Within 1.5 eV of the Fermi level it is lowest (0.23) at +0.40 eV."]}, "run_times": {"this_property": ["Our DFT code, r²SCAN single point with density of states (4 atoms, 9×9×9 k-mesh, 17×17×17 k-mesh for the density of states): 38 s on 4 vCPUs (Intel Xeon)."]}}